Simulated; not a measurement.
{"formula": "Li2AgSnF8", "space_group": "Cmmm", "property": "magnetic ground state among collinear orders", "method": {"name": "r²SCAN", "program": "dft", "known_error": "On insulators without a U in our tests, it told rightly whether a magnet has a net moment or is an antiferromagnet in 124 of 135, missed measured ordered moments by 0.4 μB on average, and gave an order to 9 of 22 that really have none. Its competing phases and elements may have used any of our builds. Put on one zero, their energies agreed within 0.13 meV per atom in nine of ten, but about one magnetic run in fifty ended in another state."}, "notes": ["The moments are spins alone, and a site's is that within a sphere whose radius is about 0.4 of its atom's shortest bond.", "A label such as F1 counts that element's sites, in the structure's order.", "The values with spin–orbit coupling rest on a further run, with no atom moved and the spins started along c. All the others leave it out."], "caution": "Some of these results are doubtful; see the notes after them.", "structure": {"cell": {"a": 6.579, "b": 6.592, "c": 6.763}, "sites": [["Li", "4k", 0, 0, 0.233], ["Ag", "2b", 0.5, 0, 0], ["Sn", "2c", 0.5, 0, 0.5], ["F", "4g", 0.1915, 0, 0], ["F", "4h", 0.2036, 0, 0.5], ["F", "8n", 0, 0.2958, 0.2836]], "relaxed_in": "r²SCAN", "starting_structure": "a calculated one from the Alexandria database"}, "values": {"magnetic_order": "antiferromagnetic", "kind_of_order_is_decided_in_this_method": true, "net_moment_μB_per_formula_unit": 0.0, "site_moments_μB": {"Ag": [0.54, -0.54], "F1": [0.12, -0.12]}, "with_spin_orbit": {"sizes_of_spin_moments_μB": {"Ag": 0.54}}, "without_it_on_the_same_k_points": {"sizes_of_spin_moments_μB": {"Ag": 0.54}}, "list_of_orders": [{"order": "the ground state's order (spins opposed in half of the Ag–Ag pairs at 4.66 Å and all at 6.76 Å)", "energy_meV_per_magnetic_atom": -14.6}, {"order": "spins opposed in half of the Ag–Ag pairs at 4.66 Å and none at 6.76 Å", "energy_meV_per_magnetic_atom": -14.1}, {"order": "spins opposed in none of the Ag–Ag pairs at 4.66 Å and all at 6.76 Å", "energy_meV_per_magnetic_atom": -0.5}, {"order": "spins opposed in all of the Ag–Ag pairs at 4.66 Å and all at 6.76 Å", "energy_meV_per_magnetic_atom": -0.3}, {"order": "parallel spins", "energy_meV_per_magnetic_atom": 0}]}, "ground_state": {"method": "r²SCAN", "program": "dft", "energy_above_hull_meV_per_atom": 53}, "notes_on_the_results": {"notes": ["By their coarse meshes of k-points, the list's energies can be several meV off.", "Spins are opposed in half of the Ag–Ag pairs at 4.66 Å and in all at 6.59 Å. The spins form alternating (111) layers, 3.8 Å apart.", "This is the lowest state found from seven collinear starts. The list's distances and energies, per Ag, are from rougher runs with fewer k-points, on the structure relaxed from parallel spins. With the full k-points, and relaxed only where that promised a gain, this state lies 14.5 meV per Ag below parallel spins. Relaxing this order promised next to no gain, so its structure is the one to which the parallel start relaxed. The list leaves out further states, from +0.2 up.", "Without a U, the gap in r²SCAN of a compound with moments on an open d shell can be several times too narrow."]}}